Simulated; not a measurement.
{"formula": "Ca2CoSbO6", "space_group": "P2_1/c", "property": "surface energy and band edges", "of": {"face": "(0 0 1)", "terminations": ["2 O, with CoSb at 0.37 Å beneath it as cut", "Ca2O2, with 2 O at 1.57 Å beneath it as cut"]}, "method": {"name": "r²SCAN+U (U = 2.3 eV on Co) on a slab", "program": "dft", "known_error": "Magnets with a gap are untested, and on ten faces of other crystals ionisation energies were on average 0.8 eV too low in r²SCAN and 0.4 eV off in HSE06, and up to 1.7 and 1.1 too low. No slab in those tests had a U."}, "notes": ["The slab was started in the crystal's magnetic order, and no other was tried at the face.", "The band edges are the crystal's own, and leave out the face's states in the gap, which either side may hold.", "The moments are sizes, for each element's outermost atoms, however deep those lie. Each is within a sphere whose radius is about 0.4 of its atom's shortest bond, so a change in that bond at the face changes the value by that alone.", "The cut breaks 20.1 Ca–O (2.35 to 2.74 Å), 3.4 Co–O (2.05 Å) and 3.4 Sb–O (1.97 Å) bonds per nm², for the two new faces together.", "The slab's two sides differ, so its energy and stress are their means, and any pair of numbers is in the order of the terminations.", "The slab is bare and stoichiometric. A learned potential (PET-OMat) chose its cut and starting positions, from which r²SCAN+U relaxed it, with its middle held. A reconstruction may have been missed.", "The values leave out spin–orbit coupling.", "The remaining notes are on the crystal's structure and ground state.", "In our tests on oxides, the gap in r²SCAN with a U missed measured ones by 0.5 eV on average, and was about as often too wide as too narrow.", "r²SCAN+U can choose the wrong magnetic order, or give one to a crystal that really has none."], "caution": "Some of these results are doubtful; see the notes after them.", "values": {"mean_surface_energy_J_per_m2": 1.29, "ionisation_energy_eV": [6.6, 4.35], "electron_affinity_eV": [4.93, 2.68], "filled_surface_states_above_valence_top_eV": 0.14, "mean_tensile_surface_stress_averaged_over_directions_N_per_m": 0.5, "outer_atoms_move_out_from_slab_middle_A": [{"O": -0.04}, {"O": {"least": -0.11, "greatest": 0.01}, "Ca": -0.27}], "moment_within_spheres_of_topmost_atoms_μB": [{"Co": 2.81}, {"Co": 2.93}], "their_moment_within_spheres_in_the_crystal_μB": [{"Co": 3.03}, {"Co": 3.03}]}, "structure": {"cell": {"a": 5.37, "b": 5.547, "c": 9.397, "beta": 124.2}, "sites": [["Ca", "4e", 0.235, 0.0523, 0.749], ["Co", "2a", 0, 0, 0], ["Sb", "2d", 0.5, 0, 0.5], ["O", "4e", 0.1583, 0.2009, 0.4518], ["O", "4e", 0.2465, 0.7035, 0.4534], ["O", "4e", 0.3462, 0.0274, 0.2544]], "relaxed_in": "r²SCAN+U (U = 2.3 eV on Co)", "starting_structure": "a calculated one from the Alexandria database", "slab": {"atoms": 120, "thickness_A": 23.3, "surface_cell": {"a": 7.72, "b": 7.72, "gamma": 91.9}}}, "ground_state": {"method": "r²SCAN+U", "program": "dft", "energy_above_hull_meV_per_atom": 39, "magnetic_order": "antiferromagnetic", "kind_of_order_is_decided_in_this_method": false}, "notes_on_the_results": {"notes": ["Those differ slightly, which adds to the error of any difference between the runs, and can by itself fail a check.", "A calculation of the band edges in HSE06 failed, since the slab's spins changed in one of its runs.", "In the slab's middle, the orbitals that have a U started from the crystal's own filling. Near its faces they went on from a thinner slab's, which had started from that too. The free atoms were slightly shaken. Some or all of the outer Co ions ended in another filling than the crystal's. The outer ions' other fillings weren't searched, and one may lie lower."]}, "run_times": {"this_property": ["The learned potential PET-OMat, first guess at the structure, which DFT may not use (40 atoms): 9 s on 4 vCPUs (AMD EPYC).", "The learned potential PET-OMat, screening and relaxations of candidate slabs, 4 runs: from 2.6 min (at most 96 atoms, 1 face) to 16 min (at most 200 atoms, 8 faces) on 16 vCPUs (AMD EPYC), summing to 28 min.", "r²SCAN+U relaxation in a fixed cell, with its SCF unconverged, 2 runs (80 atoms, 6 k-points, spin-polarised, cell with vacuum): 18 to 22 min each on 16 vCPUs (AMD EPYC).", "r²SCAN+U relaxation in a fixed cell, 2 runs (80 atoms, 6 k-points, spin-polarised, cell with vacuum): 2.6 h (15 steps) and 4.4 h (27 steps) on 32 vCPUs (AMD EPYC).", "r²SCAN+U single point, 14 runs (spin-polarised): from 21 s (40 atoms, 30 k-points) to 12 min (120 atoms, 9 k-points, cell with vacuum) on 16 vCPUs, summing to 31 min.", "r²SCAN+U relaxation in a fixed cell, 8 runs (spin-polarised): from 82 s (40 atoms, 30 k-points, 5 steps) to 9.8 min (120 atoms, 6 k-points, cell with vacuum, 9 steps) on 16 vCPUs (AMD EPYC), summing to 39 min.", "r²SCAN+U single point with band energies, 4 runs (spin-polarised): from 20 s (40 atoms, 16 k-points, bands at 1 k-point) to 8.1 min (120 atoms, 9 k-points, bands at 20 k-points, cell with vacuum) on 16 vCPUs (AMD EPYC), summing to 22 min.", "HSE06 single point (40 atoms, 16 k-points, spin-polarised): 69 s on 32 vCPUs (AMD EPYC).", "HSE06 single point, with its SCF unconverged, 2 runs (80 atoms, 4 k-points, spin-polarised, cell with vacuum): 11 to 14 min each on 32 vCPUs (AMD EPYC).", "HSE06 single point, 3 runs (80 atoms, 4 k-points, spin-polarised, cell with vacuum): 2.9 to 7.1 h each on 32 vCPUs (AMD EPYC), summing to 13 h.", "Together these used 708 vCPU-hours.", "These runs were for 4 cuts of its faces together."]}}